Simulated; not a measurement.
{"series": "Responses to fields and strains: Al0.75Sc0.25N with 1 X on cation sites, in a cell of 48 formula units, stress-free", "what_changes": "the element X", "about": "These values are gathered from the members' own records, and the series may have further members that aren't given here. A pair of members is compared in the methods that have both. The methods disagree on it if two put it in opposite orders, each by more than any stated margin, and it's otherwise too close to tell if one is within that margin. Signs are counted likewise. A percentage is null where the mean size is within the margin. Agreement between methods doesn't show that they're right.", "quantities": [{"quantity": "the wurtzite phase's static permittivity along c", "methods_and_checks": ["DFT, for one domain at 0 K, from structures that the learned potential PET-MAD proposed. Each functional has its own relaxations. Against measurements, the static permittivity of stress-free cells in r²SCAN+rVV10 had errors of −35 to +15% (9 values) in AlN and its alloys."], "members": [{"member": "B", "r²SCAN+rVV10": 12.23, "r²SCAN": 12.24, "PBEsol": 13.05, "LDA": 12.81, "HSE06": 12.1}, {"member": "Y", "r²SCAN+rVV10": 12.19, "r²SCAN": 12.21, "PBEsol": 13.04, "LDA": 12.82, "HSE06": 12.08}, {"member": "La", "r²SCAN+rVV10": 12.56, "r²SCAN": 12.58, "PBEsol": 13.42, "LDA": 13.21, "HSE06": 12.4}, {"member": "Lu", "r²SCAN+rVV10": 12.11, "r²SCAN": 12.12, "PBEsol": 12.96, "LDA": 12.74, "HSE06": 12.0}, {"member": "Gd", "r²SCAN+rVV10": 12.2, "r²SCAN": 12.23, "PBEsol": 13.06, "LDA": 12.83, "HSE06": 12.09}, {"member": "In", "r²SCAN+rVV10": 11.94, "r²SCAN": 11.96, "PBEsol": 12.75, "LDA": 12.51, "HSE06": 11.82}], "agreement": {"margin": 0.05, "all methods": {"on_each_member's_sign": {"agree": 6, "disagree": 0}, "on_each_pair's_order": {"agree": 12, "disagree": 0, "too_close_to_tell": 3}}, "r²SCAN against r²SCAN+rVV10": {"on_each_member's_sign": {"agree": 6, "disagree": 0}, "on_each_pair's_order": {"agree": 12, "disagree": 0, "too_close_to_tell": 3}, "mean_difference": 0.0183, "mean_absolute_difference_as_percent_of_the_mean_size": 0.2, "mean_absolute_difference_in_changes_between_members_as_percent_of_their_mean_size": 3.7}, "PBEsol against r²SCAN+rVV10": {"on_each_member's_sign": {"agree": 6, "disagree": 0}, "on_each_pair's_order": {"agree": 12, "disagree": 0, "too_close_to_tell": 3}, "mean_difference": 0.842, "mean_absolute_difference_as_percent_of_the_mean_size": 6.9, "mean_absolute_difference_in_changes_between_members_as_percent_of_their_mean_size": 10.7}, "LDA against r²SCAN+rVV10": {"on_each_member's_sign": {"agree": 6, "disagree": 0}, "on_each_pair's_order": {"agree": 12, "disagree": 0, "too_close_to_tell": 3}, "mean_difference": 0.615, "mean_absolute_difference_as_percent_of_the_mean_size": 5.0, "mean_absolute_difference_in_changes_between_members_as_percent_of_their_mean_size": 15.9}, "HSE06 against r²SCAN+rVV10": {"on_each_member's_sign": {"agree": 6, "disagree": 0}, "on_each_pair's_order": {"agree": 12, "disagree": 0, "too_close_to_tell": 3}, "mean_difference": -0.123, "mean_absolute_difference_as_percent_of_the_mean_size": 1.0, "mean_absolute_difference_in_changes_between_members_as_percent_of_their_mean_size": 9.2}}}, {"quantity": "the wurtzite phase's e33, in C/m²", "methods_and_checks": ["DFT, for one domain at 0 K, from structures that the learned potential PET-MAD proposed. Each functional has its own relaxations. Against measurements, the constants e of stress-free cells in r²SCAN+rVV10 had errors of −13 to +24% (14 values) in AlN and its alloys."], "members": [{"member": "B", "r²SCAN+rVV10": 2.28, "r²SCAN": 2.19, "PBEsol": 2.4, "LDA": 2.53, "HSE06": 2.29}, {"member": "Y", "r²SCAN+rVV10": 2.23, "r²SCAN": 2.16, "PBEsol": 2.36, "LDA": 2.48, "HSE06": 2.25}, {"member": "La", "r²SCAN+rVV10": 2.22, "r²SCAN": 2.15, "PBEsol": 2.34, "LDA": 2.46, "HSE06": 2.23}, {"member": "Lu", "r²SCAN+rVV10": 2.24, "r²SCAN": 2.16, "PBEsol": 2.36, "LDA": 2.48, "HSE06": 2.25}, {"member": "Gd", "r²SCAN+rVV10": 2.21, "r²SCAN": 2.14, "PBEsol": 2.33, "LDA": 2.45, "HSE06": 2.23}, {"member": "In", "r²SCAN+rVV10": 2.16, "r²SCAN": 2.09, "PBEsol": 2.27, "LDA": 2.38, "HSE06": 2.18}], "agreement": {"margin": 0.015, "all methods": {"on_each_member's_sign": {"agree": 6, "disagree": 0}, "on_each_pair's_order": {"agree": 11, "disagree": 0, "too_close_to_tell": 4}}, "r²SCAN against r²SCAN+rVV10": {"on_each_member's_sign": {"agree": 6, "disagree": 0}, "on_each_pair's_order": {"agree": 11, "disagree": 0, "too_close_to_tell": 4}, "mean_difference": -0.075, "mean_absolute_difference_as_percent_of_the_mean_size": 3.4, "mean_absolute_difference_in_changes_between_members_as_percent_of_their_mean_size": 18.6}, "PBEsol against r²SCAN+rVV10": {"on_each_member's_sign": {"agree": 6, "disagree": 0}, "on_each_pair's_order": {"agree": 12, "disagree": 0, "too_close_to_tell": 3}, "mean_difference": 0.12, "mean_absolute_difference_as_percent_of_the_mean_size": 5.4, "mean_absolute_difference_in_changes_between_members_as_percent_of_their_mean_size": 14.3}, "LDA against r²SCAN+rVV10": {"on_each_member's_sign": {"agree": 6, "disagree": 0}, "on_each_pair's_order": {"agree": 12, "disagree": 0, "too_close_to_tell": 3}, "mean_difference": 0.24, "mean_absolute_difference_as_percent_of_the_mean_size": 10.8, "mean_absolute_difference_in_changes_between_members_as_percent_of_their_mean_size": 25.7}, "HSE06 against r²SCAN+rVV10": {"on_each_member's_sign": {"agree": 6, "disagree": 0}, "on_each_pair's_order": {"agree": 12, "disagree": 0, "too_close_to_tell": 3}, "mean_difference": 0.015, "mean_absolute_difference_as_percent_of_the_mean_size": 0.7, "mean_absolute_difference_in_changes_between_members_as_percent_of_their_mean_size": 12.9}}}, {"quantity": "the wurtzite phase's d33 with its plane clamped, in pm/V", "methods_and_checks": ["DFT, for one domain at 0 K, from structures that the learned potential PET-MAD proposed. Each functional has its own relaxations. Against measurements, the constants d of stress-free cells in r²SCAN+rVV10 had errors of −22 to +28% (9 values) in AlN and its alloys."], "members": [{"member": "B", "r²SCAN+rVV10": 9.2, "r²SCAN": 8.74, "PBEsol": 10.75, "LDA": 11.02, "HSE06": 9.33}, {"member": "Y", "r²SCAN+rVV10": 9.09, "r²SCAN": 8.73, "PBEsol": 10.64, "LDA": 10.87, "HSE06": 9.25}, {"member": "La", "r²SCAN+rVV10": 8.89, "r²SCAN": 8.55, "PBEsol": 10.36, "LDA": 10.59, "HSE06": 8.99}, {"member": "Lu", "r²SCAN+rVV10": 9.13, "r²SCAN": 8.75, "PBEsol": 10.66, "LDA": 10.93, "HSE06": 9.26}, {"member": "Gd", "r²SCAN+rVV10": 8.93, "r²SCAN": 8.58, "PBEsol": 10.47, "LDA": 10.67, "HSE06": 9.08}, {"member": "In", "r²SCAN+rVV10": 8.57, "r²SCAN": 8.22, "PBEsol": 9.89, "LDA": 10.1, "HSE06": 8.69}], "agreement": {"margin": 0.05, "all methods": {"on_each_member's_sign": {"agree": 6, "disagree": 0}, "on_each_pair's_order": {"agree": 11, "disagree": 0, "too_close_to_tell": 4}}, "r²SCAN against r²SCAN+rVV10": {"on_each_member's_sign": {"agree": 6, "disagree": 0}, "on_each_pair's_order": {"agree": 11, "disagree": 0, "too_close_to_tell": 4}, "mean_difference": -0.373, "mean_absolute_difference_as_percent_of_the_mean_size": 4.2, "mean_absolute_difference_in_changes_between_members_as_percent_of_their_mean_size": 17.4}, "PBEsol against r²SCAN+rVV10": {"on_each_member's_sign": {"agree": 6, "disagree": 0}, "on_each_pair's_order": {"agree": 13, "disagree": 0, "too_close_to_tell": 2}, "mean_difference": 1.49, "mean_absolute_difference_as_percent_of_the_mean_size": 16.7, "mean_absolute_difference_in_changes_between_members_as_percent_of_their_mean_size": 34.7}, "LDA against r²SCAN+rVV10": {"on_each_member's_sign": {"agree": 6, "disagree": 0}, "on_each_pair's_order": {"agree": 13, "disagree": 0, "too_close_to_tell": 2}, "mean_difference": 1.73, "mean_absolute_difference_as_percent_of_the_mean_size": 19.3, "mean_absolute_difference_in_changes_between_members_as_percent_of_their_mean_size": 44.4}, "HSE06 against r²SCAN+rVV10": {"on_each_member's_sign": {"agree": 6, "disagree": 0}, "on_each_pair's_order": {"agree": 13, "disagree": 0, "too_close_to_tell": 2}, "mean_difference": 0.132, "mean_absolute_difference_as_percent_of_the_mean_size": 1.5, "mean_absolute_difference_in_changes_between_members_as_percent_of_their_mean_size": 9.7}}}, {"quantity": "the wurtzite phase's thickness coupling kt², in %", "methods_and_checks": ["DFT, for one domain at 0 K, from structures that the learned potential PET-MAD proposed. Each functional has its own relaxations. Against measurements, the coupling of stress-free cells in r²SCAN+rVV10 had errors of −4 to +94% (7 values) in AlN and its alloys."], "members": [{"member": "B", "r²SCAN+rVV10": 16.2, "r²SCAN": 15.0, "PBEsol": 18.3, "LDA": 19.7, "HSE06": 16.7}, {"member": "Y", "r²SCAN+rVV10": 15.8, "r²SCAN": 14.8, "PBEsol": 17.8, "LDA": 19.2, "HSE06": 16.3}, {"member": "La", "r²SCAN+rVV10": 15.1, "r²SCAN": 14.1, "PBEsol": 16.9, "LDA": 18.2, "HSE06": 15.4}, {"member": "Lu", "r²SCAN+rVV10": 16.0, "r²SCAN": 15.0, "PBEsol": 18.0, "LDA": 19.4, "HSE06": 16.4}, {"member": "Gd", "r²SCAN+rVV10": 15.5, "r²SCAN": 14.5, "PBEsol": 17.4, "LDA": 18.7, "HSE06": 15.9}, {"member": "In", "r²SCAN+rVV10": 14.9, "r²SCAN": 13.9, "PBEsol": 16.6, "LDA": 17.8, "HSE06": 15.3}], "agreement": {"margin": 0.15, "all methods": {"on_each_member's_sign": {"agree": 6, "disagree": 0}, "on_each_pair's_order": {"agree": 12, "disagree": 0, "too_close_to_tell": 3}}, "r²SCAN against r²SCAN+rVV10": {"on_each_member's_sign": {"agree": 6, "disagree": 0}, "on_each_pair's_order": {"agree": 14, "disagree": 0, "too_close_to_tell": 1}, "mean_difference": -1.03, "mean_absolute_difference_as_percent_of_the_mean_size": 6.6, "mean_absolute_difference_in_changes_between_members_as_percent_of_their_mean_size": 10.5}, "PBEsol against r²SCAN+rVV10": {"on_each_member's_sign": {"agree": 6, "disagree": 0}, "on_each_pair's_order": {"agree": 15, "disagree": 0}, "mean_difference": 1.92, "mean_absolute_difference_as_percent_of_the_mean_size": 12.3, "mean_absolute_difference_in_changes_between_members_as_percent_of_their_mean_size": 28.4}, "LDA against r²SCAN+rVV10": {"on_each_member's_sign": {"agree": 6, "disagree": 0}, "on_each_pair's_order": {"agree": 15, "disagree": 0}, "mean_difference": 3.25, "mean_absolute_difference_as_percent_of_the_mean_size": 20.9, "mean_absolute_difference_in_changes_between_members_as_percent_of_their_mean_size": 43.2}, "HSE06 against r²SCAN+rVV10": {"on_each_member's_sign": {"agree": 6, "disagree": 0}, "on_each_pair's_order": {"agree": 13, "disagree": 0, "too_close_to_tell": 2}, "mean_difference": 0.417, "mean_absolute_difference_as_percent_of_the_mean_size": 2.7, "mean_absolute_difference_in_changes_between_members_as_percent_of_their_mean_size": 13.7}}}, {"quantity": "the wurtzite phase's C33, in GPa", "methods_and_checks": ["DFT, for one domain at 0 K, from structures that the learned potential PET-MAD proposed. Each functional has its own relaxations. Against measurements, the stiffness of stress-free cells in r²SCAN+rVV10 had errors of −16 to +14% (19 values) in AlN and its alloys."], "members": [{"member": "B", "r²SCAN+rVV10": 248.0, "r²SCAN": 250.0, "PBEsol": 224.0, "LDA": 230.0, "HSE06": 246.0}, {"member": "Y", "r²SCAN+rVV10": 246.0, "r²SCAN": 247.0, "PBEsol": 221.0, "LDA": 228.0, "HSE06": 243.0}, {"member": "La", "r²SCAN+rVV10": 250.0, "r²SCAN": 251.0, "PBEsol": 226.0, "LDA": 233.0, "HSE06": 248.0}, {"member": "Lu", "r²SCAN+rVV10": 245.0, "r²SCAN": 247.0, "PBEsol": 221.0, "LDA": 227.0, "HSE06": 243.0}, {"member": "Gd", "r²SCAN+rVV10": 248.0, "r²SCAN": 249.0, "PBEsol": 223.0, "LDA": 230.0, "HSE06": 245.0}, {"member": "In", "r²SCAN+rVV10": 252.0, "r²SCAN": 254.0, "PBEsol": 229.0, "LDA": 236.0, "HSE06": 251.0}], "agreement": {"margin": 1.5, "all methods": {"on_each_member's_sign": {"agree": 6, "disagree": 0}, "on_each_pair's_order": {"agree": 12, "disagree": 0, "too_close_to_tell": 3}}, "r²SCAN against r²SCAN+rVV10": {"on_each_member's_sign": {"agree": 6, "disagree": 0}, "on_each_pair's_order": {"agree": 12, "disagree": 0, "too_close_to_tell": 3}, "mean_difference": 1.5, "mean_absolute_difference_as_percent_of_the_mean_size": 0.6, "mean_absolute_difference_in_changes_between_members_as_percent_of_their_mean_size": 19.1}, "PBEsol against r²SCAN+rVV10": {"on_each_member's_sign": {"agree": 6, "disagree": 0}, "on_each_pair's_order": {"agree": 13, "disagree": 0, "too_close_to_tell": 2}, "mean_difference": -24.2, "mean_absolute_difference_as_percent_of_the_mean_size": 9.7, "mean_absolute_difference_in_changes_between_members_as_percent_of_their_mean_size": 27.7}, "LDA against r²SCAN+rVV10": {"on_each_member's_sign": {"agree": 6, "disagree": 0}, "on_each_pair's_order": {"agree": 13, "disagree": 0, "too_close_to_tell": 2}, "mean_difference": -17.5, "mean_absolute_difference_as_percent_of_the_mean_size": 7.1, "mean_absolute_difference_in_changes_between_members_as_percent_of_their_mean_size": 27.7}, "HSE06 against r²SCAN+rVV10": {"on_each_member's_sign": {"agree": 6, "disagree": 0}, "on_each_pair's_order": {"agree": 13, "disagree": 0, "too_close_to_tell": 2}, "mean_difference": -2.17, "mean_absolute_difference_as_percent_of_the_mean_size": 0.9, "mean_absolute_difference_in_changes_between_members_as_percent_of_their_mean_size": 27.7}}}]}